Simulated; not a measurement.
{"formula": "BaAlB4O8(OH)·H2O", "space_group": "C2/c", "property": "effective masses", "method": {"name": "r²SCAN without spin–orbit coupling or phonons, as the bare bands' conductivity masses, averaged over each edge's carriers at 300 K", "program": "The DFT code and BoltzTraP2 26.3.1", "known_error": "We have no test on bands as narrow as its holes', whose masses depend strongly on the functional, and whose real carriers often hop as small polarons, while in our tests the electrons' masses of 12 semiconductors were 8% off HSE06's."}, "notes": ["A carrier's mass is the harmonic mean over directions.", "The distance to the next band is the least at one k-point, among the states within 0.1 eV of the edge.", "Coordinates of k are in the reciprocal axes of the conventional cell.", "The remaining notes are on the crystal's structure and ground state.", "The gap in r²SCAN is typically 20 to 30% too narrow, by our tests."], "structure": {"cell": {"a": 12.424, "b": 7.13, "c": 19.175, "beta": 107.82}, "sites": [["Ba", "8f", 0.2019, 0.1833, 0.1013], ["Al", "8f", 0.1487, 0.1869, 0.4428], ["H", "8f", 0.0396, 0.2075, 0.2015], ["H", "8f", 0.1003, 0.0767, 0.7949], ["H", "8f", 0.1531, 0.1859, 0.7419], ["B", "8f", 0.0052, 0.4943, 0.0776], ["B", "8f", 0.054, 0.1813, 0.9291], ["B", "8f", 0.1516, 0.2532, 0.602], ["B", "8f", 0.166, 0.2341, 0.2961], ["O", "8f", 0.0214, 0.3129, 0.4377], ["O", "8f", 0.0547, 0.1234, 0.5878], ["O", "8f", 0.0804, 0.3723, 0.9302], ["O", "8f", 0.1054, 0.1769, 0.3398], ["O", "8f", 0.1156, 0.45, 0.5981], ["O", "8f", 0.1217, 0.2321, 0.2205], ["O", "8f", 0.1295, 0.1975, 0.7862], ["O", "8f", 0.1437, 0.0645, 0.9508], ["O", "8f", 0.2122, 0.2157, 0.549], ["O", "8f", 0.2239, 0.2048, 0.6765]], "relaxed_in": "r²SCAN", "starting_structure": "a calculated one from the Materials Project"}, "values": {"electron_mass_mₑ": 0.59, "electron_masses_by_direction_mₑ": {"along b": 0.55, "at 3° from the normal to the ab plane": 0.57, "at 3° from a": 0.65}, "electron_density_of_states_mass_mₑ": 0.58, "effective_density_of_conduction_states_at_300_K_per_cm3": 1.1e+19, "conduction_bottom_at": "Γ", "distance_to_the_next_conduction_band_eV": 0.25, "hole_mass_mₑ": 15, "hole_masses_by_direction_mₑ": {"at 2° from a": 8.2, "along b": 18, "at 2° from the normal to the ab plane": 47}, "hole_density_of_states_mass_mₑ": 14, "effective_density_of_valence_states_at_300_K_per_cm3": 1.4e+21, "valence_top_at": "near k = (0.97, 0.17, −0.89)", "distance_to_the_next_valence_band_eV": 0.0}, "ground_state": {"method": "r²SCAN", "program": "dft", "energy_above_hull_meV_per_atom": 3, "magnetic_order": "none"}, "run_times": {"this_property": ["r²SCAN single point with band energies, 7 runs (76 atoms, 15 k-points): from 10 s (bands at 1 k-point) to 3.5 min (bands at 320 k-points) on 16 vCPUs (AMD EPYC), summing to 11 min.", "BoltzTraP2, band interpolation and Boltzmann transport (76 atoms, 16 bands, 438 irreducible k-points): 18 s on 4 vCPUs (AMD EPYC).", "Together these used 2.8 vCPU-hours."]}}